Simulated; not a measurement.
{"formula": "Na3Li3HgBr8", "space_group": "R-3m", "property": "effective masses", "method": {"name": "r²SCAN+rVV10 without spin–orbit coupling or phonons, as the bare bands' conductivity masses, averaged over each edge's carriers at 300 K", "program": "The DFT code and BoltzTraP2 26.3.1", "known_error": "In our tests against HSE06 with spin–orbit coupling, r²SCAN's mean masses were 8% off for the electrons of 12 semiconductors and 13% off for the holes of nine, which were mostly too light."}, "notes": ["A carrier's mass is the harmonic mean over directions.", "The distance to the next band is the least at one k-point, among the states within 0.1 eV of the edge.", "Spin–orbit coupling on its heavy atoms can change the masses markedly.", "Spin–orbit coupling splits a degenerate valence top, and can make the holes' density-of-states mass lighter.", "The remaining notes are on the crystal's structure and ground state.", "The gap of a halide in r²SCAN+rVV10 is typically 25 to 35% too narrow, by our tests."], "structure": {"cell": {"a": 7.968, "c": 19.994}, "sites": [["Na", "9d", 0.5, 0, 0.5], ["Li", "9e", 0.5, 0, 0], ["Hg", "3a", 0, 0, 0], ["Br", "6c", 0, 0, 0.2561], ["Br", "18h", 0.1629, 0.8371, 0.5885]], "relaxed_in": "r²SCAN+rVV10", "starting_structure": "a calculated one from the Alexandria database"}, "values": {"electron_mass_mₑ": 0.44, "electron_masses_by_direction_mₑ": {"in the ab plane": 0.4, "along c": 0.53}, "electron_density_of_states_mass_mₑ": 0.42, "effective_density_of_conduction_states_at_300_K_per_cm3": 6.9e+18, "conduction_bottom_at": "Γ", "distance_to_the_next_conduction_band_eV": 2.91, "hole_mass_mₑ": 1.9, "hole_masses_by_direction_mₑ": {"in the ab plane": 1.7, "along c": 2.8}, "hole_density_of_states_mass_mₑ": 8.3, "effective_density_of_valence_states_at_300_K_per_cm3": 6e+20, "valence_top_at": "Γ", "distance_to_the_next_valence_band_eV": 0.0}, "ground_state": {"method": "r²SCAN+rVV10", "program": "dft", "energy_above_hull_meV_per_atom": 14, "magnetic_order": "none"}, "notes_on_the_results": {"notes": ["Two bands meet at the valence top, to within 5 meV."]}, "run_times": {"this_property": ["r²SCAN+rVV10 single point with band energies, 5 runs (15 atoms, 3×3×3 k-mesh): from 5 s (bands at 28 k-points) to 31 s (bands at 320 k-points) on 16 vCPUs (Intel Xeon), summing to 92 s.", "r²SCAN+rVV10 single point with band energies, 2 runs (15 atoms, 3×3×3 k-mesh): 6 s (bands at 1 k-point) and 14 s (bands at 19 k-points) on 4 vCPUs (Intel Xeon).", "BoltzTraP2, band interpolation and Boltzmann transport (15 atoms, 3 bands, 429 irreducible k-points): 9 s on 4 vCPUs (AMD EPYC).", "Together these used 26 vCPU-minutes."]}}